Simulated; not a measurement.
{"material": "amorphous Mg₆₀Ni₂₁Al₁₉", "nominal_atomic_percent": {"Al": 19.0, "Mg": 60.0, "Ni": 21.0}, "how_its_cells_were_made": "The learned potential PET-MAD-S 1.6 cooled 6 melts of about 100 atoms (starting temperature 1400 to 1700 K) at 15 to 18 K/ps, with its pressure corrected to DFT's, to 45% of their starting temperature, and then to 300 K in a few ps. VASP, in r²SCAN at one k-point, without spin, then relaxed each glass's atoms and volume at 0 K. So fast a quench leaves more disorder than a real glass has, and the composition may really crystallise or unmix.", "cell": "Number 2 of 6. One cell's values scatter about the glass's.", "atoms_in_the_cell": {"Al": 20, "Mg": 61, "Ni": 21}, "structure": {"method": "A learned potential's quench, relaxed in r²SCAN by VASP.", "cubic_cell_side_angstrom": 12.33, "positions_angstrom": {"Al": [[4.37, 8.46, 10.84], [4.16, 2.86, 9.11], [1.82, 6.8, 8.14], [6.28, 7.72, 9.25], [10.94, 0.88, 11.34], [10.4, 0.51, 1.68], [6.52, 10.17, 10.88], [4.19, 5.66, 8.65], [1.58, 1.51, 12.2], [10.49, 4.37, 0.36], [3.87, 11.11, 10.89], [7.15, 2.19, 1.6], [0.49, 11.16, 7.88], [2.24, 9.26, 9.39], [5.9, 8.82, 6.84], [6.84, 4.98, 8.8], [10.86, 0.39, 4.32], [8.15, 0.11, 5.24], [0.45, 4.16, 11.08], [1.19, 10.25, 1.48]], "Mg": [[0.32, 3.89, 4.92], [5.75, 2.09, 11.6], [0.44, 10.5, 4.98], [5.75, 0.28, 9.35], [10.96, 2.87, 2.83], [4.26, 1.76, 6.37], [10.5, 10.96, 9.69], [3.86, 6.82, 5.98], [11.69, 8.37, 8.12], [10.52, 5.92, 10.29], [7.46, 9.26, 1.16], [8.97, 8.61, 10.55], [9.69, 2.57, 5.58], [12.3, 8.42, 11.26], [6.51, 12.0, 2.95], [7.95, 12.19, 0.18], [2.82, 8.77, 3.68], [3.02, 2.69, 3.91], [11.53, 5.8, 2.8], [2.61, 4.13, 6.77], [2.22, 6.53, 11.02], [4.42, 10.27, 1.3], [3.1, 12.13, 8.37], [4.65, 7.3, 1.2], [6.31, 2.4, 4.31], [7.47, 5.99, 0.88], [10.2, 5.64, 5.6], [0.66, 7.14, 5.46], [1.03, 0.8, 2.64], [3.21, 3.66, 11.64], [1.25, 4.04, 1.58], [12.21, 4.47, 8.11], [3.49, 11.83, 4.06], [10.53, 10.31, 0.46], [7.77, 10.48, 8.22], [5.94, 6.23, 3.93], [8.68, 7.0, 7.9], [5.65, 11.5, 6.31], [1.42, 2.1, 9.32], [11.56, 8.64, 2.92], [8.57, 1.24, 9.91], [7.37, 4.8, 5.95], [9.96, 8.62, 5.62], [10.21, 11.29, 6.72], [8.48, 4.23, 3.05], [8.67, 7.38, 3.33], [8.18, 3.84, 11.16], [1.54, 7.38, 1.39], [7.19, 1.94, 7.21], [11.09, 1.35, 8.33], [9.17, 10.58, 3.35], [1.04, 11.44, 10.71], [2.95, 9.66, 6.61], [9.31, 3.86, 8.39], [4.15, 1.15, 1.42], [10.02, 7.28, 0.63], [2.78, 5.62, 3.63], [5.48, 5.45, 11.23], [1.03, 1.11, 6.04], [4.93, 4.15, 1.94], [6.0, 9.23, 3.97]], "Ni": [[7.79, 10.08, 5.64], [10.76, 3.08, 10.43], [11.65, 11.12, 2.73], [6.54, 2.78, 9.4], [11.88, 2.42, 0.5], [5.99, 6.48, 7.2], [5.11, 10.1, 8.91], [12.19, 5.99, 0.15], [2.59, 11.79, 0.42], [3.99, 7.99, 8.31], [7.54, 7.57, 5.58], [5.28, 3.94, 7.27], [6.54, 7.86, 11.63], [2.42, 9.29, 11.87], [8.73, 1.37, 3.24], [9.33, 2.29, 0.59], [4.67, 4.33, 5.04], [2.21, 4.59, 9.35], [7.9, 6.31, 10.45], [3.43, 1.13, 10.73], [0.04, 12.14, 0.56]]}}, "density": {"method": "The volume that VASP's r²SCAN gave after the learned potential's quench.", "known_error": "Against 31 measured amorphous metals it was 3% high on average, and its root-mean-square error in a change was 9%.", "g_per_cm3": 2.88}, "resistivity": {"method": "Calculated by the Kubo–Greenwood formula, in r²SCAN without spin, by our plane-wave PAW DFT code, at 500 eV on a shifted 3×3×3 mesh. The formula's delta function is broadened to a half-width of 0.1 eV at 1/e of its height. The conductivity is averaged over the axes. The structure is VASP's relaxed one, with no thermal motion, so the temperature enters only by the Fermi function. Spin–orbit coupling, localisation beyond the cell, and a real sample's impurities, voids and surfaces are left out.", "known_error": "It narrowly missed our bar on 93 measured amorphous metals with under 40% of Mn, Fe and Co. It was about 10% low on average, and the root-mean-square error of the logarithm was 26% (32% among films), against 53% for one constant. By a split made afterwards, the 71 that are based on transition metals give 21% against 28%, with 83% of clearly different pairs in the right order, where our bar is 85%. All ten that measure over 300 µΩ cm came out at 0.4 to 0.7 of that. Only one of the 93 held nitrogen, and none was a boride or phosphide of an early transition metal.", "cautions": ["Some of these results are doubtful; see the notes after them."], "at_300_k_microohm_cm": 94.6, "at_other_broadenings_microohm_cm": {"0.05 eV": 125.0, "0.2 eV": 82.2, "0.4 eV": 85.8}, "notes_on_the_results": {"cautions": ["In this cell, the program found no broadening at which the conductivity is level at 300 K.", "Halving or doubling the broadening changes it by over a fifth, so it isn't converged.", "Among the 16 checked alloys that were calculated at under 100 µΩ cm, one constant did nearly as well as this method (27% against 24%), and so good a conductor can need a larger cell."]}}, "density_of_states": {"method": "Our sums over the same levels, in r²SCAN without spin, by our plane-wave PAW DFT code, each broadened by exp(−x²/s²) with s = 0.15 eV, and counting both spins.", "known_error": "It wasn't checked against measurements. A measured Sommerfeld coefficient is larger than the bare one, by the electrons' coupling to vibrations and spins.", "at_the_fermi_level_per_ev_and_atom": 0.37}, "run_times": ["r²SCAN ground state and Kubo–Greenwood sums in our DFT code (102 atoms): 177 s on 16 vCPUs (AMD EPYC)."]}